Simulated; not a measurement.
{"formula": "MnP2O8", "space_group": "C2/c", "property": "surface energy and band edges", "of": {"face": "(1 1 -2)", "termination": "O, with O at 0.11 Å and P at 1.32 Å beneath it as cut"}, "method": {"name": "r²SCAN+U (U = 1.7 eV on Mn) on a slab, with HSE06 for the band edges that are marked so", "program": "dft"}, "notes": ["The cut isn't flat, but goes round some atoms.", "The cut breaks 5.5 Mn–O (1.87 to 1.89 Å) bonds per nm², for the two new faces together.", "With a U, the d or f electrons at a face may have several states, and no other was sought.", "The slab is bare and stoichiometric. A learned potential (PET-OMat) chose its cut and starting positions, from which r²SCAN+U relaxed it, with its middle held.", "The remaining notes are on the crystal's structure and ground state.", "In our tests on oxides, the gap in r²SCAN with a U missed measured ones by 0.5 eV on average, and was about as often too wide as too narrow.", "r²SCAN+U can choose the wrong magnetic order, or give one to a crystal that really has none."], "caution": "Some of these results are doubtful; see the notes after them.", "values": {"surface_energy_J_per_m2": null, "ionisation_energy_eV": null, "electron_affinity_eV": null}, "structure": {"cell": {"a": 8.866, "b": 4.782, "c": 13.484, "beta": 107.4}, "sites": [["Mn", "4a", 0, 0, 0], ["P", "8f", 0.126, 0.4638, 0.3907], ["O", "8f", 0.0275, 0.2004, 0.3862], ["O", "8f", 0.0865, 0.4229, 0.7725], ["O", "8f", 0.0929, 0.3147, 0.9608], ["O", "8f", 0.2, 0.1099, 0.5863]], "relaxed_in": "r²SCAN+U (U = 1.7 eV on Mn)", "starting_structure": "a calculated one from the Alexandria database", "slab": {"atoms": 132, "thickness_A": 22.5, "surface_cell": {"a": 5.04, "b": 14.55, "gamma": 82.2}}}, "ground_state": {"method": "r²SCAN+U", "program": "dft", "energy_above_hull_meV_per_atom": 128, "magnetic_order": "antiferromagnetic"}, "notes_on_the_results": {"notes": ["The slab, or the cell that it's set against, may not have kept the crystal's state of spins and orbitals, since the slab has under a quarter of that cell's gap. So its figures are unreliable, and none is given as a value."], "on_the_method": {"known_error": "None applies, since it gives no value."}}, "run_times": {"this_property": ["The learned potential PET-OMat, first guess at the structure, which DFT may not use (44 atoms): 12 s on 4 vCPUs (AMD EPYC).", "The learned potential PET-OMat, screening and relaxations of candidate slabs, 5 runs: from 10 s (at most 96 atoms) to 24 min (at most 200 atoms, 10 faces) on 16 vCPUs (AMD EPYC), summing to 46 min.", "r²SCAN+U relaxation in a fixed cell, 9 runs (spin-polarised, cell with vacuum): from 2.0 min (44 atoms, 8 k-points, 10 steps) to 14 min (88 atoms, 40 k-points, 10 steps) on 16 vCPUs, summing to 48 min.", "r²SCAN+U single point, 18 runs (spin-polarised): from 25 s (44 atoms, 24 k-points) to 11 min (88 atoms, 77 k-points, cell with vacuum) on 16 vCPUs, summing to 47 min.", "r²SCAN+U single point with band energies, 5 runs (spin-polarised): from 15 s (44 atoms, 16 k-points, bands at 1 k-point) to 14 min (88 atoms, 77 k-points, bands at 29 k-points, cell with vacuum) on 16 vCPUs (AMD EPYC), summing to 36 min.", "HSE06 single point with band energies (44 atoms, 16 k-points, bands at 1 k-point, spin-polarised): 67 s on 32 vCPUs (Intel Xeon).", "HSE06 single point, 3 runs (spin-polarised, cell with vacuum): from 4.0 min (44 atoms, 12 k-points) to 14 min (132 atoms, 4 k-points) on 16 vCPUs (AMD EPYC), summing to 32 min.", "Together these used 56 vCPU-hours.", "These runs were for 4 cuts of its faces together."]}}